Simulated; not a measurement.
{"subject": "A step of wet etching: the Ge–O bond of Ge(GeH₃)₂(OH)–OGeH₃, attacked in water by H₂O₂, keeping its O–O bond, with 3 further water molecules", "context": "The cluster is a free molecule that stands for one site of germanium's native oxide, with no lattice to hold it. The etchant is met in peroxide baths. Clusters and etchants are crossed systematically, so this needn't be a workable etch, and one step's rate isn't a film's etch rate.", "cluster_smiles": "[OH][Ge:1]([GeH3])([GeH3])[O:2][GeH3]", "etchant_smiles": "[OH:3]O", "numbered_atoms": "1 is the centre, 2 leaves it, and 3 or an atom like it attacks. Protons on N, O, S and halogens are free to move, so the names are of the starting forms.", "total_charge": 0, "method": {"search": "A learned potential (OrbMol-v2), with a correction for the solvent that we fitted to DFT, searched at random for the complexes, intermediates and saddles, with protons passing directly or by way of the other molecules. It kept only paths on which the named etchant breaks the named bond, though a water may bind the centre too, and which leave the cluster's other bonds whole. So an attack by another of the molecules, on another bond or on a capping group may be faster. Most of that search ran on a quicker network that we taught to copy the potential, which then refined the lowest. All structures are closed shells, so no path by way of radicals, or of the solid's own electrons and holes, was searched.", "structures_and_vibrations": "B3LYP-D4 in PySCF, in a C-PCM continuum of water with SMD's radii (but at least 2 Å for metals), then converged the lowest candidates, followed each saddle downhill to both its ends by relaxations in short steps, and gave the vibrations, by differences of its forces. Its basis is def2-SVP on H to F, and def2-TZVP on heavier atoms without the main groups' f functions, with diffuse functions on N, chalcogens and halogens. Every structure, vibration and energy here is from DFT or beyond. ", "energies": "Final energies are single points by PySCF, in the def2-TZVPD basis with density fitting, in SMD's continuum of water at 25 °C, with SMD18's radii for Br and I and at least 2 Å for each metal. Elements past Kr have def2's scalar-relativistic core potentials, and there is no other relativity, no spin–orbit coupling and no counterpoise correction. The second continuum is C-PCM, with 1.2 times the van der Waals radii (1.32 Å for H, and at least 2.4 Å for metals) and no surface tensions. The values in a vacuum are on the same structures. There most ions with two or more negative charges don't bind their last electrons, which only the basis holds in. CCSD(T) is a composite estimate of its basis limit in a vacuum, with ωB97M-V's solvation energy added: Hartree–Fock in quadruple zeta, MP2's correlation extrapolated from triple and quadruple zeta (both by PySCF), and Psi4's DLPNO-CCSD(T) less its local MP2 in triple zeta, with its normal cut-offs, but for a tight one on pairs and looser ones on triples. The bases are jun-cc-pV(n+d)Z for H, B to F and Al to Cl, cc-pwCVnZ for the d block, and aug-cc-pwCVnZ less its highest diffuse shell for the heavier p block, with core potentials from Cu on. The d block's outer cores and the heavier p block's d shells are correlated, and other cores are frozen. On 14 small reactions of ours, the local approximation was 0.014 eV (0.6% of their mean size) from canonical CCSD(T) on average, and at most 0.04 eV (3%), and bound every complex a little too weakly.", "charges_and_bond_orders": "Charges, Wiberg's bond orders (both in intrinsic atomic orbitals) and frontier levels are ωB97M-V's in SMD. Atoms are numbered by their lines in that point's own structure, and angles are in degrees.", "free_energies": "A free energy adds to each method's energy the zero-point and thermal terms of a rigid rotor and harmonic oscillator, with Grimme's free-rotor entropy for soft modes, at 1 mol/L. Each state is the lowest arrangement that was found for it, with no symmetry number or entropy of conformers, so values are for one bond. Changes of conformer and of hydrogen bonds, the moves of protons away from an intermediate's centre or within the reactants' and products' complexes, and a metal's uptake of water are all taken to be fast.", "barriers_and_rates": "The barrier is the largest rise in free energy along the path, from the separate reactants, their complex, or any intermediate that is reached before that rise's top. B3LYP-D4, with estimated thermal terms, judges which minima off the path are so reached. But where such a minimum seemed deep enough to raise the barrier, and its way in lay within about 30 kJ/mol of that top, ωB97M-V at 25 °C settles it for all methods. Every method's barrier is along the path that is lowest by ωB97M-V, which needn't be its own lowest. Rates are Eyring's, with no tunnelling or recrossing. The continuum is that of pure water at 25 °C at every temperature, which is a rough stand-in for a hot or concentrated bath, and its own entropy is counted in the energy. Bringing molecules together costs a gas's entropy here, so a barrier from the separate reactants probably grows too fast with temperature, by roughly 15 kJ/mol in 100 K, and these rates give no reliable activation energy."}, "known_errors": "These calculations missed their check against measurements, in every method. On 31 measured rates of molecules in water, ωB97M-V's barriers are 13 kJ/mol (17%) off on average, which is over a hundredfold in rate. It orders 49 of 53 clearly different pairs of molecules' rates rightly, but its differences are about as far off as the measured ones are large. Against 19 etch rates of Si, Ge and their compounds, each taken as one site's barrier, it's 27 kJ/mol (30%) off, and orders only 16 of 21 clear pairs rightly, so it doesn't predict selectivities. Its 22 activation energies are 30 kJ/mol (51%) too low on average. No molecule tested an oxidation, fluoride's attack on Si, or any bond of Si or Ge but Si–O, and nothing tested HfO₂, ZrO₂, a low-k film or any III–V compound but AlN. In our own tests, three new searches in place of the one, with an earlier and less thorough way of following them up, moved 102 barriers by 4 kJ/mol (6%) on average, 13 of them by over 10, and by at most 26. Converging and vibrating the structures again in a triple-zeta basis on every atom moved 21 smaller cases' barriers by 1.2 kJ/mol (1.4%) on average, and by at most 4. The forces leave out the grid's response. Adding it, on a finer grid, moved 34 structures' free energies by 0.3 kJ/mol on average (0.4% of a typical barrier), and by at most 3.", "separate_reactants": {"about": "The zero of every level is the cluster alone at 1 mol/L, and the etchant together with its waters at 1 mol/L, each in the continuum.", "cluster": {"centre": "Ge2", "centre's_charge": 0.92, "centre's_neighbours": [{"atoms": "Ge2–O5", "group": "O(Ge), which leaves", "length_ang": 1.813, "bond_order": 0.76, "charge": -0.95, "hydrogen_bonds_accepted": 0}, {"atoms": "Ge2–O1", "group": "OH", "length_ang": 1.835, "bond_order": 0.73, "charge": -0.89, "hydrogen_bonds_accepted": 0, "angle_from_the_leaving_atom": 105}, {"atoms": "Ge2–Ge3", "group": "GeH₃", "length_ang": 2.453, "bond_order": 0.92, "charge": 0.24, "angle_from_the_leaving_atom": 111}, {"atoms": "Ge2–Ge4", "group": "GeH₃", "length_ang": 2.439, "bond_order": 0.94, "charge": 0.28, "angle_from_the_leaving_atom": 105}], "highest_filled_eV": -9.045, "lowest_empty_eV": 0.927}, "etchant_with_its_waters": {"molecules": "H₂O₂ + 3 H₂O", "highest_filled_eV": -10.452}}, "mechanism": "associative: the centre takes a new group, and the bond breaks afterwards", "lowest_path_found": [{"point": "the reactants' complex", "molecules": "Ge₄H₁₀O₂ + H₂O₂ + 3 H₂O", "free_energy_at_25_C_kJ_per_mol": {"ωB97M-V": 15.8, "PBE0-D3(BJ)": 10.9, "r²SCAN-D4": 8.5, "LC-ωPBE-D3(BJ)": 16.4, "ωB97M-V in C-PCM": 23.8}, "energy_without_thermal_terms_by_ωB97M-V_kJ_per_mol": -51.1, "centre": "Ge2", "centre's_charge": 0.9, "centre's_neighbours": [{"atoms": "Ge2–O5", "group": "O(Ge), which leaves", "length_ang": 1.843, "bond_order": 0.69, "charge": -0.89, "hydrogen_bonds_accepted": 2}, {"atoms": "Ge2–O1", "group": "OH", "length_ang": 1.825, "bond_order": 0.75, "charge": -0.84, "hydrogen_bonds_accepted": 1, "angle_from_the_leaving_atom": 100}, {"atoms": "Ge2–Ge3", "group": "GeH₃", "length_ang": 2.446, "bond_order": 0.94, "charge": 0.27, "angle_from_the_leaving_atom": 109}, {"atoms": "Ge2–Ge4", "group": "GeH₃", "length_ang": 2.448, "bond_order": 0.93, "charge": 0.27, "angle_from_the_leaving_atom": 107}], "imaginary_modes_counted_as_real_per_cm": ["7i"]}, {"point": "saddle 1", "what": "Between the two ends of its descents, Ge2–O7 forms, H24 moves from O7 to O9 and H29 moves from O9 to O11.", "unstable_mode_per_cm": "774i", "that_mode_mostly_changes": ["O9–H29", "O11–H29"], "free_energy_at_25_C_kJ_per_mol": {"ωB97M-V": 89.0, "PBE0-D3(BJ)": 82.3, "r²SCAN-D4": 65.2, "LC-ωPBE-D3(BJ)": 89.4, "ωB97M-V in C-PCM": 91.8}, "energy_without_thermal_terms_by_ωB97M-V_kJ_per_mol": 28.9, "note": "By ωB97M-V, with the thermal terms, it lies under a neighbouring minimum, and so is no barrier from that side.", "centre": "Ge2", "centre's_charge": 0.87, "centre's_neighbours": [{"atoms": "Ge2–O5", "group": "O(Ge), which leaves", "length_ang": 1.875, "bond_order": 0.65, "charge": -0.88, "hydrogen_bonds_accepted": 2}, {"atoms": "Ge2–O1", "group": "OH", "length_ang": 1.936, "bond_order": 0.56, "charge": -0.88, "hydrogen_bonds_accepted": 1, "angle_from_the_leaving_atom": 92}, {"atoms": "Ge2–Ge3", "group": "GeH₃", "length_ang": 2.444, "bond_order": 0.93, "charge": 0.25, "angle_from_the_leaving_atom": 109}, {"atoms": "Ge2–Ge4", "group": "GeH₃", "length_ang": 2.46, "bond_order": 0.92, "charge": 0.25, "angle_from_the_leaving_atom": 128}, {"atoms": "Ge2–O7", "group": "O(O)", "length_ang": 2.178, "bond_order": 0.34, "charge": -0.53, "hydrogen_bonds_accepted": 1, "angle_from_the_leaving_atom": 80}], "other_changing_bonds": [{"atoms": "O7–H24", "length_ang": 1.453, "bond_order": 0.24}, {"atoms": "O9–H24", "length_ang": 1.062, "bond_order": 0.6}, {"atoms": "O9–H29", "length_ang": 1.213, "bond_order": 0.42}, {"atoms": "O11–H29", "length_ang": 1.21, "bond_order": 0.42}]}, {"point": "intermediate 1", "what": "an adduct", "molecules": "Ge₄H₁₁O₄⁻ + H₃O⁺ + 2 H₂O", "free_energy_at_25_C_kJ_per_mol": {"ωB97M-V": 89.3, "PBE0-D3(BJ)": 83.9, "r²SCAN-D4": 68.7, "LC-ωPBE-D3(BJ)": 91.8, "ωB97M-V in C-PCM": 96.0}, "energy_without_thermal_terms_by_ωB97M-V_kJ_per_mol": 20.2, "centre": "Ge2", "centre's_charge": 0.88, "centre's_neighbours": [{"atoms": "Ge2–O5", "group": "O(Ge), which leaves", "length_ang": 1.899, "bond_order": 0.61, "charge": -0.86, "hydrogen_bonds_accepted": 2}, {"atoms": "Ge2–O1", "group": "OH", "length_ang": 1.957, "bond_order": 0.54, "charge": -0.88, "hydrogen_bonds_accepted": 1, "angle_from_the_leaving_atom": 90}, {"atoms": "Ge2–Ge3", "group": "GeH₃", "length_ang": 2.446, "bond_order": 0.93, "charge": 0.25, "angle_from_the_leaving_atom": 109}, {"atoms": "Ge2–Ge4", "group": "GeH₃", "length_ang": 2.463, "bond_order": 0.91, "charge": 0.24, "angle_from_the_leaving_atom": 128}, {"atoms": "Ge2–O7", "group": "O(O)", "length_ang": 2.069, "bond_order": 0.42, "charge": -0.54, "hydrogen_bonds_accepted": 1, "angle_from_the_leaving_atom": 82}]}, {"point": "saddle 2", "what": "Between the two ends of its descents, H22 moves from O10 to O1.", "unstable_mode_per_cm": "588i", "that_mode_mostly_changes": ["O1–H22", "O10–H22"], "free_energy_at_25_C_kJ_per_mol": {"ωB97M-V": 87.7, "PBE0-D3(BJ)": 81.5, "r²SCAN-D4": 66.0, "LC-ωPBE-D3(BJ)": 90.8, "ωB97M-V in C-PCM": 88.4}, "energy_without_thermal_terms_by_ωB97M-V_kJ_per_mol": 24.7, "note": "By ωB97M-V, with the thermal terms, it lies under a neighbouring minimum, and so is no barrier from that side.", "centre": "Ge2", "centre's_charge": 0.89, "centre's_neighbours": [{"atoms": "Ge2–O5", "group": "O(Ge), which leaves", "length_ang": 1.928, "bond_order": 0.56, "charge": -0.94, "hydrogen_bonds_accepted": 1}, {"atoms": "Ge2–O1", "group": "OH", "length_ang": 1.963, "bond_order": 0.53, "charge": -0.72, "hydrogen_bonds_accepted": 1, "angle_from_the_leaving_atom": 88}, {"atoms": "Ge2–Ge3", "group": "GeH₃", "length_ang": 2.448, "bond_order": 0.93, "charge": 0.25, "angle_from_the_leaving_atom": 104}, {"atoms": "Ge2–Ge4", "group": "GeH₃", "length_ang": 2.46, "bond_order": 0.91, "charge": 0.25, "angle_from_the_leaving_atom": 89}, {"atoms": "Ge2–O7", "group": "O(O)", "length_ang": 2.039, "bond_order": 0.45, "charge": -0.53, "hydrogen_bonds_accepted": 1, "angle_from_the_leaving_atom": 159}], "other_changing_bonds": [{"atoms": "O1–H22", "length_ang": 1.214, "bond_order": 0.42}, {"atoms": "O10–H22", "length_ang": 1.203, "bond_order": 0.42}]}, {"point": "intermediate 2", "what": "an adduct", "molecules": "Ge₄H₁₂O₄ + 3 H₂O", "free_energy_at_25_C_kJ_per_mol": {"ωB97M-V": 81.2, "PBE0-D3(BJ)": 78.5, "r²SCAN-D4": 66.4, "LC-ωPBE-D3(BJ)": 85.6, "ωB97M-V in C-PCM": 75.3}, "energy_without_thermal_terms_by_ωB97M-V_kJ_per_mol": 17.1, "centre": "Ge2", "centre's_charge": 0.89, "centre's_neighbours": [{"atoms": "Ge2–O5", "group": "O(Ge), which leaves", "length_ang": 1.951, "bond_order": 0.52, "charge": -0.95, "hydrogen_bonds_accepted": 1}, {"atoms": "Ge2–O1", "group": "OH₂", "length_ang": 1.97, "bond_order": 0.52, "charge": -0.67, "hydrogen_bonds_accepted": 0, "angle_from_the_leaving_atom": 86}, {"atoms": "Ge2–Ge3", "group": "GeH₃", "length_ang": 2.447, "bond_order": 0.93, "charge": 0.27, "angle_from_the_leaving_atom": 96}, {"atoms": "Ge2–Ge4", "group": "GeH₃", "length_ang": 2.453, "bond_order": 0.92, "charge": 0.26, "angle_from_the_leaving_atom": 94}, {"atoms": "Ge2–O8", "group": "O(O)", "length_ang": 2.037, "bond_order": 0.45, "charge": -0.52, "hydrogen_bonds_accepted": 1, "angle_from_the_leaving_atom": 166}]}, {"point": "saddle 3", "what": "Between the two ends of its descents, Ge2–O5 breaks, H12 moves from O1 to O10 and H27 moves from O10 to O5.", "unstable_mode_per_cm": "990i", "that_mode_mostly_changes": ["O1–H12", "O10–H12", "O5–H27", "O10–H27"], "free_energy_at_25_C_kJ_per_mol": {"ωB97M-V": 90.5, "PBE0-D3(BJ)": 81.5, "r²SCAN-D4": 66.4, "LC-ωPBE-D3(BJ)": 89.6, "ωB97M-V in C-PCM": 83.4}, "energy_without_thermal_terms_by_ωB97M-V_kJ_per_mol": 38.7, "centre": "Ge2", "centre's_charge": 0.88, "centre's_neighbours": [{"atoms": "Ge2–O5", "group": "O(Ge), which leaves", "length_ang": 2.051, "bond_order": 0.42, "charge": -0.92, "hydrogen_bonds_accepted": 1}, {"atoms": "Ge2–O1", "group": "OH", "length_ang": 1.9, "bond_order": 0.62, "charge": -0.76, "hydrogen_bonds_accepted": 1, "angle_from_the_leaving_atom": 86}, {"atoms": "Ge2–Ge3", "group": "GeH₃", "length_ang": 2.444, "bond_order": 0.93, "charge": 0.27, "angle_from_the_leaving_atom": 93}, {"atoms": "Ge2–Ge4", "group": "GeH₃", "length_ang": 2.447, "bond_order": 0.92, "charge": 0.26, "angle_from_the_leaving_atom": 91}, {"atoms": "Ge2–O8", "group": "O(O)", "length_ang": 2.028, "bond_order": 0.45, "charge": -0.52, "hydrogen_bonds_accepted": 1, "angle_from_the_leaving_atom": 171}], "other_changing_bonds": [{"atoms": "O1–H12", "length_ang": 1.244, "bond_order": 0.39}, {"atoms": "O5–H27", "length_ang": 1.344, "bond_order": 0.31}, {"atoms": "O10–H12", "length_ang": 1.179, "bond_order": 0.45}, {"atoms": "O10–H27", "length_ang": 1.107, "bond_order": 0.53}]}, {"point": "the products' complex", "molecules": "Ge₃H₈O₃ + GeH₄O + 3 H₂O", "free_energy_at_25_C_kJ_per_mol": {"ωB97M-V": 22.0, "PBE0-D3(BJ)": 18.1, "r²SCAN-D4": 11.3, "LC-ωPBE-D3(BJ)": 26.0, "ωB97M-V in C-PCM": 23.8}, "energy_without_thermal_terms_by_ωB97M-V_kJ_per_mol": -41.1, "centre": "Ge2", "centre's_charge": 0.88, "centre's_neighbours": [{"atoms": "Ge2–O5", "group": "OH(Ge), which leaves", "length_ang": 3.703, "bond_order": 0, "charge": -0.83, "hydrogen_bonds_accepted": 2}, {"atoms": "Ge2–O1", "group": "OH", "length_ang": 1.82, "bond_order": 0.76, "charge": -0.84, "hydrogen_bonds_accepted": 1}, {"atoms": "Ge2–Ge3", "group": "GeH₃", "length_ang": 2.451, "bond_order": 0.93, "charge": 0.28}, {"atoms": "Ge2–Ge4", "group": "GeH₃", "length_ang": 2.443, "bond_order": 0.94, "charge": 0.29}, {"atoms": "Ge2–O8", "group": "O(O)", "length_ang": 1.874, "bond_order": 0.66, "charge": -0.49, "hydrogen_bonds_accepted": 1}]}], "barrier": {"at_25_C_kJ_per_mol": {"ωB97M-V": 90.5, "PBE0-D3(BJ)": 83.9, "r²SCAN-D4": 68.7, "LC-ωPBE-D3(BJ)": 91.8, "ωB97M-V in C-PCM": 96.0}, "range_over_the_methods_kJ_per_mol": 27.3, "that_range_as_percent_of_ωB97M-V's_barrier": 30, "by_ωB97M-V_it_runs": "from the separate reactants to saddle 3", "its_parts_by_ωB97M-V_kJ_per_mol": {"energy_in_a_vacuum": -27.3, "the_continuum": 66.1, "zero_point_energy": -8.3, "thermal_enthalpy": -3.6, "minus_T_times_entropy": 63.7}, "the_same_rise_by_the_structures'_B3LYP-D4_kJ_per_mol": 79.5}, "rates": [{"celsius": 25, "barrier_by_ωB97M-V_kJ_per_mol": 90.5, "log10_of_the_rate_per_second_with_1_mol_per_L_of_etchant": {"ωB97M-V": -3.1, "PBE0-D3(BJ)": -1.9, "r²SCAN-D4": 0.8, "LC-ωPBE-D3(BJ)": -3.3, "ωB97M-V in C-PCM": -4.0}, "log10_of_the_dilute_rate_constant_from_the_separate_reactants_by_ωB97M-V_L_per_mol_s": -3.1}, {"celsius": 80, "barrier_by_ωB97M-V_kJ_per_mol": 102.6, "log10_of_the_rate_per_second_with_1_mol_per_L_of_etchant": {"ωB97M-V": -2.3, "PBE0-D3(BJ)": -1.4, "r²SCAN-D4": 0.9, "LC-ωPBE-D3(BJ)": -2.5, "ωB97M-V in C-PCM": -3.2}}], "net_reaction": {"about": "That bond's reaction with the neutral reagent, between separate molecules in the continuum with no explicit water, each at 1 mol/L but for water, which is pure. Against eight measured equilibria, ωB97M-V's net reactions are 28 kJ/mol (109%) too favourable for the four in which HF replaces a borate's OH, and 6 (47%) off on average for the rest.", "smiles": "OO + [OH][Ge]([GeH3])([GeH3])[O][GeH3] >> O[O][Ge]([OH])([GeH3])[GeH3] + [OH][GeH3]", "free_energy_at_25_C_kJ_per_mol": {"ωB97M-V": 0.7, "PBE0-D3(BJ)": 3.1, "r²SCAN-D4": -2.4, "LC-ωPBE-D3(BJ)": 5.9, "CCSD(T)": 1.5, "ωB97M-V in C-PCM": 2.8}, "energy_without_thermal_terms_by_ωB97M-V_kJ_per_mol": 5.2}, "other_saddles_or_held_points": {"about": "These are the structures' own B3LYP-D4 energies, with no thermal terms, above the reactants' complex. None is on the paths above.", "list": [{"between": ["intermediate 1", "an adduct"], "is_a_saddle": true, "energy_kJ_per_mol": 72.1, "changing_bonds_ang": ["O–H 1.24", "O–H 1.18"]}, {"between": ["the reactants' complex", "an adduct"], "is_a_saddle": true, "energy_kJ_per_mol": 82.4, "changing_bonds_ang": ["Ge–O 2.18", "O–H 1.46", "O–H 1.50", "O–H 1.04", "O–H 1.33", "O–H 1.05", "O–H 1.11"]}, {"between": ["the products' complex", "intermediate 1"], "is_a_saddle": true, "energy_kJ_per_mol": 83.7, "changing_bonds_ang": ["Ge–O 2.11", "O–H 1.47", "O–H 1.23", "O–H 1.19", "O–H 1.05"]}, {"between": ["the reactants' complex", "intermediate 2"], "is_a_saddle": true, "energy_kJ_per_mol": 84.7, "changing_bonds_ang": ["O–H 1.47", "Ge–O 2.15", "O–H 1.49", "O–H 1.04", "O–H 1.30", "O–H 1.05", "O–H 1.13"]}, {"between": ["intermediate 1", "an adduct"], "is_a_saddle": true, "energy_kJ_per_mol": 103.2, "changing_bonds_ang": ["O–H 1.24", "O–H 1.17"]}, {"between": ["the reactants' complex", "the products' complex"], "is_a_saddle": true, "energy_kJ_per_mol": 105.3, "changing_bonds_ang": ["Ge–O 1.94", "Ge–O 2.39"]}]}, "starts_in_the_search": 9490, "series": ["Ge–OGeH₃, with GeH₃ or OH on the centre, in which what changes is the number of OH groups on the centre", "Ge(GeH₃)₂(OH)–OGeH₃ with each etchant"], "structures_ang": {"the separate cluster": ["O 1.586 -0.625 1.327", "Ge 0.327 0.317 0.381", "Ge 1.008 0.355 -1.976", "Ge 0.019 2.385 1.636", "O -1.219 -0.607 0.584", "Ge -1.662 -2.216 -0.129", "H 1.967 -1.343 0.797", "H 1.579 -1.018 -2.381", "H -0.203 0.690 -2.867", "H 2.093 1.432 -2.166", "H 1.298 3.238 1.549", "H -0.282 2.057 3.111", "H -1.160 3.172 1.034", "H -3.175 -2.339 0.105", "H -0.875 -3.307 0.620", "H -1.300 -2.191 -1.625"], "the reactants' complex": ["O 0.874 1.041 -1.209", "Ge 1.351 -0.323 -0.094", "Ge 2.412 0.708 1.853", "Ge 2.399 -2.120 -1.383", "O -0.321 -0.925 0.397", "Ge -0.638 -2.304 1.560", "O -1.703 -1.170 -1.924", "O -1.421 0.110 -2.526", "O -3.199 1.623 -1.259", "O -1.861 1.317 1.080", "O 0.049 3.181 0.276", "H 0.116 0.760 -1.775", "H 3.360 -0.304 2.520", "H 3.210 1.946 1.402", "H 1.313 1.125 2.847", "H 1.549 -2.400 -2.636", "H 2.471 -3.387 -0.511", "H 3.821 -1.702 -1.800", "H 0.578 -2.389 2.495", "H -1.927 -1.905 2.289", "H -0.808 -3.569 0.706", "H -1.224 -1.117 -1.051", "H -2.133 0.697 -2.128", "H -4.080 1.223 -1.201", "H -2.800 1.516 -0.353", "H -1.208 2.038 0.932", "H -1.349 0.499 0.884", "H 0.412 2.463 -0.303", "H 0.756 3.370 0.911"], "saddle 1": ["O 0.087 -0.644 -2.058", "Ge 0.826 -0.422 -0.283", "Ge 3.205 -0.050 -0.704", "Ge -0.039 -2.648 0.308", "O -0.010 1.240 -0.055", "Ge 0.066 2.623 -1.241", "O 1.035 -0.203 1.874", "O 1.310 1.179 2.246", "O -1.313 -0.503 2.710", "O -2.604 -0.656 -1.565", "O -2.350 0.583 0.818", "H 0.415 -0.010 -2.715", "H 3.503 -0.057 -2.217", "H 4.026 -1.172 -0.036", "H 3.656 1.302 -0.118", "H 0.528 -3.141 1.654", "H -1.576 -2.687 0.381", "H 0.421 -3.622 -0.797", "H -1.253 2.618 -2.029", "H 0.218 3.878 -0.370", "H 1.284 2.386 -2.149", "H -2.872 -1.587 -1.610", "H 0.822 1.639 1.522", "H -0.295 -0.391 2.429", "H -1.458 0.031 3.507", "H -1.642 -0.655 -1.820", "H -2.589 -0.019 0.059", "H -1.488 0.994 0.478", "H -1.916 -0.006 1.782"], "intermediate 1": ["O 0.031 -0.708 -1.946", "Ge 0.851 -0.389 -0.199", "Ge 3.186 0.022 -0.798", "Ge 0.039 -2.617 0.469", "O -0.044 1.281 -0.070", "Ge 0.102 2.675 -1.244", "O 1.083 -0.103 1.838", "O 1.400 1.277 2.187", "O -1.386 -0.338 2.831", "O -2.608 -0.740 -1.451", "O -2.344 0.693 0.674", "H 0.267 -0.047 -2.614", "H 4.097 -0.924 0.011", "H 3.587 1.477 -0.478", "H 3.423 -0.230 -2.301", "H 0.537 -3.038 1.867", "H -1.500 -2.697 0.465", "H 0.571 -3.644 -0.555", "H -1.325 2.968 -1.727", "H 0.700 3.835 -0.434", "H 1.028 2.219 -2.382", "H -2.848 -1.671 -1.323", "H 0.848 1.749 1.524", "H -0.430 -0.294 2.523", "H -1.553 -1.274 3.018", "H -1.637 -0.753 -1.705", "H -2.566 0.038 -0.079", "H -1.395 1.049 0.370", "H -2.113 0.183 1.530"], "saddle 2": ["O -1.394 -0.602 -0.197", "Ge 0.434 -0.515 0.515", "Ge 1.011 -2.790 1.209", "Ge 1.738 1.500 1.050", "O 1.061 -0.410 -1.306", "Ge 1.225 -1.706 -2.550", "O -0.621 -0.046 2.196", "O -1.727 -0.953 2.475", "O -1.739 2.360 1.740", "O -2.073 1.637 -0.785", "O 0.079 1.888 -2.312", "H -1.449 -1.180 -0.975", "H -0.163 -3.758 0.968", "H 1.359 -2.787 2.710", "H 2.232 -3.289 0.410", "H 1.722 1.845 2.553", "H 3.198 1.227 0.630", "H 1.232 2.722 0.261", "H 0.833 -1.075 -3.899", "H 0.277 -2.865 -2.177", "H 2.691 -2.181 -2.563", "H -1.791 0.497 -0.526", "H -2.130 -1.042 1.587", "H -1.354 1.471 1.989", "H -2.569 2.433 2.235", "H -1.974 2.074 0.115", "H -1.288 1.910 -1.351", "H 0.684 2.592 -2.030", "H 0.494 1.044 -1.973"], "intermediate 2": ["O -0.001 -0.092 -1.514", "Ge -0.478 0.167 0.380", "Ge -2.916 0.075 0.567", "Ge 1.414 0.777 1.816", "O -0.187 -1.754 0.558", "Ge -0.452 -2.736 2.045", "O -1.449 2.399 -1.248", "O -0.491 2.123 -0.191", "O 1.772 3.237 -1.031", "O -0.143 -2.704 -1.867", "O 2.311 0.845 -2.128", "H -0.057 -1.050 -1.813", "H -3.510 1.423 1.015", "H -3.297 -1.013 1.590", "H -3.512 -0.318 -0.800", "H 1.363 -0.079 3.097", "H 1.426 2.268 2.199", "H 2.710 0.440 1.052", "H -0.985 -1.822 3.164", "H -1.477 -3.832 1.692", "H 0.904 -3.354 2.441", "H -1.121 1.850 -1.985", "H 2.995 0.385 -1.617", "H 0.918 2.865 -0.663", "H 2.305 3.459 -0.253", "H -1.020 -3.010 -2.145", "H -0.206 -2.565 -0.875", "H 0.932 0.260 -1.762", "H 2.252 1.756 -1.727"], "saddle 3": ["O -0.045 -0.101 -1.526", "Ge -0.476 0.213 0.297", "Ge -2.901 0.047 0.555", "Ge 1.428 0.713 1.751", "O -0.213 -1.803 0.567", "Ge -0.496 -2.784 2.055", "O -1.429 2.421 -1.312", "O -0.523 2.178 -0.202", "O 1.761 3.282 -1.002", "O -0.078 -2.491 -1.740", "O 2.341 0.906 -2.168", "H -0.066 -1.314 -1.805", "H -3.530 1.402 0.930", "H -3.235 -0.986 1.648", "H -3.508 -0.443 -0.776", "H 1.324 -0.128 3.036", "H 1.507 2.205 2.124", "H 2.710 0.310 0.997", "H -0.975 -1.836 3.166", "H -1.568 -3.838 1.717", "H 0.841 -3.452 2.432", "H -1.100 1.799 -1.990", "H 3.023 0.446 -1.656", "H 0.902 2.907 -0.650", "H 2.288 3.481 -0.214", "H -0.929 -2.812 -2.080", "H -0.168 -2.390 -0.641", "H 0.856 0.266 -1.769", "H 2.258 1.800 -1.743"], "the products' complex": ["O -0.651 -0.388 -1.004", "Ge -1.361 -0.737 0.635", "Ge -0.195 -2.640 1.648", "Ge -3.778 -0.491 0.378", "O 1.953 0.313 -0.642", "Ge 3.270 -0.526 -1.588", "O -1.214 1.941 1.322", "O -0.724 0.640 1.735", "O 1.987 0.439 2.072", "O 0.520 2.697 -0.602", "O -1.443 1.810 -2.383", "H -0.120 2.553 -1.336", "H 1.230 -2.695 1.069", "H -0.139 -2.459 3.175", "H -0.950 -3.935 1.303", "H -4.335 -1.777 -0.256", "H -4.396 -0.284 1.771", "H -4.076 0.715 -0.527", "H 4.599 0.180 -1.276", "H 2.831 -0.344 -3.046", "H 3.288 -2.001 -1.156", "H -0.536 2.230 0.642", "H -1.231 0.948 -1.940", "H 2.129 -0.407 2.523", "H 1.006 0.554 2.053", "H 1.127 1.926 -0.674", "H 2.084 0.271 0.341", "H 0.324 -0.216 -0.927", "H -1.201 1.684 -3.312"]}, "run_times": ["search by a learned potential (OrbMol-v2) plus a model of solvation (29 atoms): 574 s on 32 vCPUs (Intel Xeon).", "convergence of saddles, with the descents to their ends, by B3LYP-D4 in C-PCM water, in PySCF, 12 runs (29 atoms): 425 to 1,801 s each on 16 vCPUs (AMD EPYC).", "relaxation of the lowest candidates by B3LYP-D4 in C-PCM water, in PySCF, 5 runs (29 atoms): 111 to 879 s each on 16 vCPUs (AMD EPYC).", "vibrations by B3LYP-D4 in C-PCM water, in PySCF, 7 runs (29 atoms): 931 to 1,756 s each on 32 vCPUs (AMD EPYC, Intel Xeon).", "def2-TZVPD single points in PySCF, in four functionals in SMD water, and in ωB97M-V also in C-PCM and a vacuum, 9 runs (29 atoms): 656 to 1,134 s each on 8 vCPUs (AMD EPYC, Intel Xeon).", "search by a learned potential (OrbMol-v2) plus a model of solvation, 3 runs (13 to 16 atoms): 113 to 137 s each on 16 vCPUs (AMD EPYC, Intel Xeon).", "relaxation of the lowest candidates by B3LYP-D4 in C-PCM water, in PySCF, 2 runs (14 to 16 atoms): 222 to 295 s each on 8 vCPUs (AMD EPYC).", "vibrations by B3LYP-D4 in C-PCM water, in PySCF, 2 runs (14 to 16 atoms): 177 to 342 s each on 16 vCPUs (AMD EPYC).", "relaxation of the lowest candidates by B3LYP-D4 in C-PCM water, in PySCF, 3 runs (4 to 13 atoms): 19 to 130 s each on 4 vCPUs (AMD EPYC).", "vibrations by B3LYP-D4 in C-PCM water, in PySCF, 3 runs (4 to 13 atoms): 13 to 184 s each on 4 vCPUs (AMD EPYC, Intel Xeon).", "search by a learned potential (OrbMol-v2) plus a model of solvation, 2 runs (4 to 6 atoms): 14 to 60 s each on 4 vCPUs (AMD EPYC).", "def2-TZVPD single points in PySCF, in four functionals in SMD water, and in ωB97M-V also in C-PCM and a vacuum, 5 runs (4 to 16 atoms): 22 to 403 s each on 4 vCPUs (AMD EPYC, Intel Xeon)."]}